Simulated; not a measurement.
{"formula": "La2Cu6P3", "space_group": "P-62m", "property": "Bader charges", "method": {"name": "r²SCAN, with Bader's analysis of the density", "program": "our DFT code", "known_error": "In our tests on over 100 crystals, our DFT code's and VASP's mean charges of an element differed by 0.01 e in the median, and by about 0.3 e at most, in perchlorates, where our DFT code's match a calculation with all the electrons."}, "notes": ["Sites are numbered by element in the order of the structure's list, and are given only where an element's atoms differ by 0.05 e or more.", "A Bader charge is not an oxidation state: in a salt it's usually smaller, and in an alloy it also counts how the atoms share the space.", "Our own script averages the atoms' charges, and gives any maximum of the density on a bond between two like atoms of a non-metal or metalloid to those atoms.", "Electrons between the atoms, as in an electride, count as an atom's unless the density has a maximum there."], "values": {"mean_charges_e": {"La": 1.55, "Cu": 0.03, "P": -1.09}, "charges_of_unlike_sites_e": {"Cu1": -0.04, "Cu2": 0.1}, "mean_basin_volumes_Å3": {"La": 20.5, "Cu": 13.5, "P": 19.5}}, "structure": {"cell": {"a": 7.225, "c": 3.995}, "sites": [["La", "2c", "1/3", "2/3", 0], ["Cu", "3f", 0.1939, 0, 0], ["Cu", "3g", 0.7204, 0, 0.5], ["P", "3g", 0.3613, 0, 0.5]], "relaxed_in": "r²SCAN", "starting_structure": "a calculated one from the Alexandria database"}, "ground_state": {"method": "r²SCAN", "program": "our DFT code", "energy_above_hull_meV_per_atom": 60, "magnetic_order": "none"}, "run_times": {"this_property": ["Our DFT code, r²SCAN single point with Bader charges (11 atoms, 637 k-points): 55 s on 4 vCPUs (AMD EPYC)."]}}